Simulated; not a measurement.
{"formula": "AgI", "space_group": "P6_3mc", "property": "an insulator's band gap by Slater's half-occupation idea, a semilocal stand-in for GW", "method": {"name": "the DFT-1/2 method, starting from the crystal as relaxed in r²SCAN+rVV10", "program": "VASP 6.6.1; Quantum ESPRESSO 7.5 for the free atoms' tabulated potentials", "run_in": "PBEsol-1/2", "in_general": "Ferreira, Marques and Teles's method (2008) adds to PBEsol the change in an atom's potential on losing half an electron, cut off to give the widest gap. It is self-consistent, without spin–orbit coupling. Against Tran and Blaha's measured gaps (2017), ours average 0.3 eV too wide for 32 semiconductors (at worst 1.0), and too narrow for five wide-gap oxides (0.5), seven wide-gap halides (1.0), and copper(I) oxide and halides (0.9). Quantum ESPRESSO's atomic code gives that change in the potential, and VASP the levels. Our own scripts trim the change, add it to the PAW data, choose the shells and radii, and find the band edges.", "caveats": ["Its base functional and its rule for d shells were kept here partly because the alternatives overshot measured gaps further, and this crystal may have been among those compared."]}, "values": {"band_gap_in_PBEsol-1/2_in_eV": 3.15, "excess_of_the_least_direct_gap_over_the_band_gap_in_PBEsol-1/2_in_eV": 0}, "structure": {"cell": {"a": 4.605, "c": 7.538}, "sites": [["Ag", "2b", "1/3", "2/3", 0], ["I", "2b", "1/3", "2/3", 0.3742]], "relaxed_in": "r²SCAN+rVV10", "starting_structure": "a measured one from the Crystallography Open Database"}, "notes_on_the_results": {"notes": ["Band gap in PBEsol-1/2, by VASP, on the structure that r²SCAN+rVV10 gave: 3.15 eV, direct, at Γ.", "In plain PBEsol, the valence top's projection on the atoms' orbitals is 54% I p and 45% Ag d. Half an electron was taken from each of I 5p and Ag 4d.", "The radii were scanned on a coarser k-mesh, where plain PBEsol gives a gap of 1.23 eV. With I 5p's potential cut off at 1.80, 2.10 and 2.46 Å, the gap is 2.97, 3.15 and 2.98 eV, against 1.81 without it, so 2.10 Å was taken. With Ag 4d's potential cut off at 0.96, 1.12 and 1.31 Å, the gap is 3.04, 3.15 and 3.05 eV, against 2.23 without it, so 1.12 Å was taken.", "With the correction, the projection is 54% I p and 45% Ag d at the valence top, and 53% Ag s and 47% I s at the conduction bottom. Only 30% of the bottom projects on the atoms' orbitals, so much of it lies outside their spheres, which those shares don't show.", "Band gap in r²SCAN+rVV10 itself, by our DFT code in the ground state: 1.79 eV, direct, at Γ."]}, "run_times": {"this_calculation": ["VASP, PBEsol-1/2 ground state and band-edge search, with the coarser runs that choose the correction (4 atoms, 75 k-points): 1.9 min on 16 vCPUs (Intel Xeon)."]}}